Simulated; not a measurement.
{"formula": "AuTeI", "space_group": "P2_1/c", "property": "relaxed structure and ground state", "method": {"name": "vdW-DF2", "program": "VASP 6.6.1", "in_general": "The crystal is relaxed with density functional theory in VASP, a plane-wave PAW code, using vdW-DF2, a nonlocal van der Waals functional, with spin. DFT starts from a learned potential's guess (PET-MAD or PET-OMat) where that lies near the starting structure, and from the starting structure too where the guess goes far. A few collinear magnetic orders are tried wherever a moment survives, and the relaxation keeps the starting symmetry unless such an order lowers it. All this is at 0 K, for perfectly ordered crystals, without zero-point energy, spin–orbit coupling or a Hubbard U. VASP gives the energies, forces and stresses, and our own optimiser moves the atoms and the cell, with the stress corrected for the finite cutoff.", "caveats": ["Spin–orbit coupling, which is left out, may narrow this gap. In our tests on 207 iodides, pooled over methods from PBE and r²SCAN to hybrids and G₀W₀, it took 0.2 eV off the gap in the median, and up to 0.5."]}, "structure": {"cell": {"a": 7.668, "b": 8.162, "c": 7.645, "beta": 107.05}, "sites": [["Au", "4e", 0.041, 0.1331, 0.2744], ["Te", "4e", 0.1683, 0.6436, 0.9875], ["I", "4e", 0.3297, 0.0795, 0.1222]], "relaxed_in": "vdW-DF2", "starting_structure": "a measured one from the Crystallography Open Database", "before_relaxation": {"space_group": "P2_1/c", "cell": {"a": 7.313, "b": 7.624, "c": 7.255, "beta": 106.26}, "sites": [["Au", "4e", 0.0346, 0.1395, 0.263], ["Te", "4e", 0.172, 0.6301, 0.991], ["I", "4e", 0.3242, 0.0857, 0.1108]]}}, "values": {"volume_Å3_per_atom": 38.12, "density_g_per_cm3": 6.56, "formation_energy_eV_per_atom": -0.142, "band_gap_eV": 0.67, "least_direct_gap_eV": 0.75, "magnetic_order": "none"}, "measured": ["Measured at an unlisted temperature: a = 7.313 Å, b = 7.624 Å, c = 7.255 Å and β = 106.26° (Fenner and Mootz, Journal of Solid State Chemistry, 1978; COD 1510182). The relaxed volume is 17.8% larger. In the measured cell, the relaxed fractional coordinates put every atom within 0.11 Å of its measured place. One Te atom's nearest Te in the measured crystal lies at 3.23 Å, and in the relaxed one those two lie 3.53 Å apart. Either the calculation or the measurement may be at fault, since published coordinates are often much less sure than the cell."], "notes_on_the_results": {"notes": ["Relaxed AuTeI: space group P2_1/c, 12 atoms in the primitive cell, 38.12 Å³ per atom, 6.56 g/cm³", "Neighbours: Au has 3 Te (1 at 2.76, 1 at 2.79 and 1 at 2.83 Å) and 1 I at 2.82 Å [AuTe₃I square, angles 79 to 99°]. Te has 3 Au (1 at 2.76, 1 at 2.79 and 1 at 2.83 Å). I has 1 Au at 2.82 Å.", "The strongest bonds, judged by their lengths, form layers, and the shortest contact between those is I–I at 3.85 Å.", "DFT ends in this structure both from the starting structure and from a learned potential's guess.", "Formation energy: −0.142 eV per atom, from fcc Au (space group Fm-3m), trigonal Te (space group P3_121) and solid I₂ (space group Cmce).", "Magnetism: no moments survive from a start with parallel spins.", "Band gap (vdW-DF2): 0.67 eV, indirect, from a point near k = (0.11, 0.29, −0.21) to a point near k = (0.32, 0, −0.57). The least direct gap is 0.75 eV, at a point near k = (0.34, 0, −0.51). Spin–orbit coupling, which is left out, may narrow this gap. In our tests on 207 iodides, pooled over methods from PBE and r²SCAN to hybrids and G₀W₀, it took 0.2 eV off the gap in the median, and up to 0.5. Here k is in the reciprocal axes of the conventional cell."]}, "run_times": {"this_calculation": ["VASP, vdW-DF2 single point, 4 runs (12 atoms): from 53 s (12 k-points, spin-polarised, light settings) to 2.1 min (48 k-points) on 16 vCPUs, summing to 6.7 min.", "The learned potential PET-OMat, finite-difference Hessian to precondition DFT's relaxation, 4 runs (12 atoms): 11 s each on 4 vCPUs (AMD EPYC), summing to 44 s.", "VASP, vdW-DF2 relaxation, 4 runs (12 atoms): from 4.0 min (48 k-points, 3 steps) to 9.6 min (3×3×3 k-mesh, 7 steps) on 16 vCPUs (AMD EPYC), summing to 26 min.", "VASP, vdW-DF2 single point with band energies (12 atoms, 48 k-points, bands at 224 k-points): 12 min on 16 vCPUs (AMD EPYC).", "Together these used 12 vCPU-hours."]}}